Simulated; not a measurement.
{"series": "Monolayers with Ga on the site of a cation beside H as an adatom", "what_changes": "the host", "about": "These values are gathered from the members' own records, and the series may have further members that aren't given here. A pair of members is compared in the methods that have both. The methods disagree on it if two put it in opposite orders, each by more than any stated margin, and it's otherwise too close to tell if one is within that margin. Signs are counted likewise. A percentage is null where the mean size is within the margin. Agreement between methods doesn't show that they're right.", "quantities": [{"quantity": "the neutral defect's formation energy, with every element from its own phase, in eV", "methods_and_checks": ["Plane-wave DFT, of single defects or pairs in free-standing monolayers, in cells of 72 to 252 sites at Γ, with no spin–orbit coupling. Each charge's lowest shape and spin was searched for, and charged cells are corrected to a lone defect. HSE06, r²SCAN+rVV10 and rev-vdW-DF2 are relaxed on their own lattices. The screened hybrid, whose exact exchange follows the sheet's screening, is a single point on HSE06's structure. X_Y is X on a site of Y, v a vacancy, ad an adatom and i an interstitial. The levels missed their lab check, by about 15% of the gap against 12 that were measured on substrates, and ordered those no better than chance. HSE06's type of doping was right in 24 of 26 cases. No formation energy was checked against a measurement."], "members": [{"member": "Ga_B–H_ad in h-BN", "note": "The defect bends or strains the whole cell, so its energies depend on the cell's size, and a substrate would change them.", "HSE06": 4.73, "r²SCAN+rVV10": 4.61, "rev-vdW-DF2": 4.63}, {"member": "Ga_In–H_ad in InSe", "note": "At the charge 0 the same atoms were 0.4 eV lower as another defect, in HSE06, which isn't counted.", "HSE06": 1.65, "r²SCAN+rVV10": 1.72, "rev-vdW-DF2": 1.43}, {"member": "Ga_Sn–H_ad in SnS₂", "HSE06": -0.36, "r²SCAN+rVV10": -0.2, "rev-vdW-DF2": -0.19}, {"member": "Ga_Sn–H_ad in SnSe₂", "HSE06": -0.06, "r²SCAN+rVV10": 0.1, "rev-vdW-DF2": 0.1}], "agreement": {"margin": 0.1, "all methods": {"on_each_member's_sign": {"agree": 3, "disagree": 0, "too_close_to_tell": 1}, "on_each_pair's_order": {"agree": 6, "disagree": 0}}, "r²SCAN+rVV10 against HSE06": {"on_each_member's_sign": {"agree": 3, "disagree": 0, "too_close_to_tell": 1}, "on_each_pair's_order": {"agree": 6, "disagree": 0}, "mean_difference": 0.0675, "mean_absolute_difference_as_percent_of_the_mean_size": 7.5, "mean_absolute_difference_in_changes_between_members_as_percent_of_their_mean_size": 5.5}, "rev-vdW-DF2 against HSE06": {"on_each_member's_sign": {"agree": 3, "disagree": 0, "too_close_to_tell": 1}, "on_each_pair's_order": {"agree": 6, "disagree": 0}, "mean_difference": 0.0025, "mean_absolute_difference_as_percent_of_the_mean_size": 9.6, "mean_absolute_difference_in_changes_between_members_as_percent_of_their_mean_size": 8.4}}}, {"quantity": "the (+1/0) level, in eV above the middle of each method's own gap", "methods_and_checks": ["Plane-wave DFT, of single defects or pairs in free-standing monolayers, in cells of 72 to 252 sites at Γ, with no spin–orbit coupling. Each charge's lowest shape and spin was searched for, and charged cells are corrected to a lone defect. HSE06, r²SCAN+rVV10 and rev-vdW-DF2 are relaxed on their own lattices. The screened hybrid, whose exact exchange follows the sheet's screening, is a single point on HSE06's structure. X_Y is X on a site of Y, v a vacancy, ad an adatom and i an interstitial. The levels missed their lab check, by about 15% of the gap against 12 that were measured on substrates, and ordered those no better than chance. HSE06's type of doping was right in 24 of 26 cases. No formation energy was checked against a measurement."], "members": [{"member": "Ga_B–H_ad in h-BN", "note": "HSE06's gap is 5.67 eV.", "HSE06": -1.74, "screened hybrid": -1.66, "r²SCAN+rVV10": -2.14, "rev-vdW-DF2": -1.9}, {"member": "Ga_In–H_ad in InSe", "note": "HSE06's gap is 2.27 eV. At the charge +1, r²SCAN+rVV10 has another shape or spin than HSE06, and rev-vdW-DF2 starts from that. At the charge 0 the same atoms were 0.4 eV lower as another defect, in HSE06, which isn't counted. In HSE06 the charge 0 is never the lowest (negative U).", "HSE06": 0.67, "screened hybrid": 0.65, "r²SCAN+rVV10": 0.52, "rev-vdW-DF2": 0.56}, {"member": "Ga_Sn–H_ad in SnS₂", "note": "HSE06's gap is 2.52 eV. In HSE06 the perfect sheet's own level for trapped holes is deeper than this one or within 0.2 eV of it, so in this step the defect holds them little better, if at all. In HSE06 the charge +1 is never the lowest (negative U).", "HSE06": -1.06, "screened hybrid": -1.07, "r²SCAN+rVV10": -1.07, "rev-vdW-DF2": -0.92}, {"member": "Ga_Sn–H_ad in SnSe₂", "note": "HSE06's gap is 1.52 eV. In HSE06 the charge +1 is never the lowest (negative U).", "HSE06": -0.64, "screened hybrid": -0.67, "r²SCAN+rVV10": -0.65, "rev-vdW-DF2": -0.5}], "agreement": {"margin": 0.1, "all methods": {"on_each_member's_sign": {"agree": 4, "disagree": 0}, "on_each_pair's_order": {"agree": 6, "disagree": 0}}, "screened hybrid against HSE06": {"on_each_member's_sign": {"agree": 4, "disagree": 0}, "on_each_pair's_order": {"agree": 6, "disagree": 0}, "mean_difference": 0.005, "mean_absolute_difference_as_percent_of_the_mean_size": 3.4, "mean_absolute_difference_in_changes_between_members_as_percent_of_their_mean_size": 4.4}, "r²SCAN+rVV10 against HSE06": {"on_each_member's_sign": {"agree": 4, "disagree": 0}, "on_each_pair's_order": {"agree": 6, "disagree": 0}, "mean_difference": -0.143, "mean_absolute_difference_as_percent_of_the_mean_size": 13.9, "mean_absolute_difference_in_changes_between_members_as_percent_of_their_mean_size": 17.1}, "rev-vdW-DF2 against HSE06": {"on_each_member's_sign": {"agree": 4, "disagree": 0}, "on_each_pair's_order": {"agree": 6, "disagree": 0}, "mean_difference": 0.0025, "mean_absolute_difference_as_percent_of_the_mean_size": 13.4, "mean_absolute_difference_in_changes_between_members_as_percent_of_their_mean_size": 15.0}}}, {"quantity": "the (0/-1) level, in eV above the middle of each method's own gap", "methods_and_checks": ["Plane-wave DFT, of single defects or pairs in free-standing monolayers, in cells of 72 to 252 sites at Γ, with no spin–orbit coupling. Each charge's lowest shape and spin was searched for, and charged cells are corrected to a lone defect. HSE06, r²SCAN+rVV10 and rev-vdW-DF2 are relaxed on their own lattices. The screened hybrid, whose exact exchange follows the sheet's screening, is a single point on HSE06's structure. X_Y is X on a site of Y, v a vacancy, ad an adatom and i an interstitial. The levels missed their lab check, by about 15% of the gap against 12 that were measured on substrates, and ordered those no better than chance. HSE06's type of doping was right in 24 of 26 cases. No formation energy was checked against a measurement."], "members": [{"member": "Ga_B–H_ad in h-BN", "note": "HSE06's gap is 5.67 eV.", "HSE06": -0.22, "screened hybrid": 0.0, "r²SCAN+rVV10": -0.55, "rev-vdW-DF2": -0.36}, {"member": "Ga_In–H_ad in InSe", "note": "HSE06's gap is 2.27 eV. At the charge 0 the same atoms were 0.4 eV lower as another defect, in HSE06, which isn't counted. At the charge -1 the same atoms were 0.6 eV lower as another defect, in r²SCAN+rVV10's rough search, which isn't counted. In HSE06 the charge 0 is never the lowest (negative U).", "HSE06": 0.59, "screened hybrid": 0.59, "r²SCAN+rVV10": 0.52, "rev-vdW-DF2": 0.6}, {"member": "Ga_Sn–H_ad in SnS₂", "note": "HSE06's gap is 2.52 eV. At the charge -1 the carrier is lower when spread over the cell in r²SCAN+rVV10, where a higher state that holds it is counted. In HSE06 the charge -1 is never the lowest (negative U).", "HSE06": 1.86, "screened hybrid": 1.87, "r²SCAN+rVV10": 1.71}, {"member": "Ga_Sn–H_ad in SnSe₂", "note": "No such level was found in or near the gap."}], "agreement": {"margin": 0.1, "all methods": {"on_each_member's_sign": {"agree": 2, "disagree": 0, "too_close_to_tell": 1}, "on_each_pair's_order": {"agree": 3, "disagree": 0}}, "screened hybrid against HSE06": {"on_each_member's_sign": {"agree": 2, "disagree": 0, "too_close_to_tell": 1}, "on_each_pair's_order": {"agree": 3, "disagree": 0}, "mean_difference": 0.0767, "mean_absolute_difference_as_percent_of_the_mean_size": 8.6, "mean_absolute_difference_in_changes_between_members_as_percent_of_their_mean_size": 10.6}, "r²SCAN+rVV10 against HSE06": {"on_each_member's_sign": {"agree": 3, "disagree": 0}, "on_each_pair's_order": {"agree": 3, "disagree": 0}, "mean_difference": -0.183, "mean_absolute_difference_as_percent_of_the_mean_size": 20.6, "mean_absolute_difference_in_changes_between_members_as_percent_of_their_mean_size": 12.5}, "rev-vdW-DF2 against HSE06": {"on_each_member's_sign": {"agree": 2, "disagree": 0}, "on_each_pair's_order": {"agree": 1, "disagree": 0}, "mean_difference": -0.065, "mean_absolute_difference_as_percent_of_the_mean_size": 18.5, "mean_absolute_difference_in_changes_between_members_as_percent_of_their_mean_size": 18.5}}}]}